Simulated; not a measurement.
{"formula": "YTaPt6", "space_group": "P4/mmm", "property": "Bader charges", "method": {"name": "r²SCAN, with Bader's analysis of the density", "program": "our DFT code", "known_error": "In our tests on over 100 crystals, our DFT code's and VASP's mean charges of an element differed by 0.01 e in the median, and by about 0.3 e at most, in perchlorates, where our DFT code's match a calculation with all the electrons."}, "notes": ["Sites are numbered by element in the order of the structure's list, and are given only where an element's atoms differ by 0.05 e or more.", "A Bader charge is not an oxidation state: in a salt it's usually smaller, and in an alloy it also counts how the atoms share the space.", "Our own script averages the atoms' charges, and gives any maximum of the density on a bond between two like atoms of a non-metal or metalloid to those atoms.", "Electrons between the atoms, as in an electride, count as an atom's unless the density has a maximum there.", "The values leave out spin–orbit coupling."], "values": {"mean_charges_e": {"Y": 1.81, "Ta": 1.88, "Pt": -0.62}, "charges_of_unlike_sites_e": {"Pt1": -0.7, "Pt2": -0.52, "Pt3": -0.62}, "mean_basin_volumes_Å3": {"Y": 12.2, "Ta": 11.7, "Pt": 17.9}}, "structure": {"cell": {"a": 4.031, "c": 8.078}, "sites": [["Y", "1a", 0, 0, 0], ["Ta", "1b", 0, 0, 0.5], ["Pt", "1c", 0.5, 0.5, 0], ["Pt", "1d", 0.5, 0.5, 0.5], ["Pt", "4i", 0, 0.5, 0.2656]], "relaxed_in": "r²SCAN", "starting_structure": "a calculated one from the Alexandria database"}, "ground_state": {"method": "r²SCAN", "program": "our DFT code", "energy_above_hull_meV_per_atom": 6, "magnetic_order": "none"}, "run_times": {"this_property": ["Our DFT code, r²SCAN single point with Bader charges (8 atoms, 648 k-points): 23 s on 4 vCPUs (AMD EPYC)."]}}